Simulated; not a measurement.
{"formula": "Y2Au5Zn3", "space_group": "Cmc2_1", "property": "relaxed structure and formation energy", "method": {"name": "r²SCAN", "program": "our DFT code", "known_error": "On alloys and other crystals with few anions or none in our tests, it missed measured formation enthalpies by 0.05 eV per atom and volumes by 1.5% on average. Its competing phases and elements may have used any of our builds. Put on one zero, their energies agreed within 0.13 meV per atom in nine of ten, but about one magnetic run in fifty ended in another state."}, "notes": ["The values with spin–orbit coupling rest on a further run, with no atom moved. All the others leave it out. In our tests on six compounds, our DFT code and VASP differed by 0.01 eV per atom on average in the coupling's effect on the formation energy.", "The hull is built from a list of measured and predicted phases of these elements, in the same method. Most of those were relaxed by a learned potential and then loosely by DFT, which in a few left the potential's cell as it was.", "In our tests the cohesive energies of 22 transition metals missed by 0.4 eV per atom on average, and a compound carries its elements' errors in proportion.", "The states at the Fermi level are averaged over about 0.1 eV.", "A label such as Y1 counts that element's sites, in the structure's order.", "The formation energy is relative to hcp Y (ferromagnetic in r²SCAN, unlike the real metal; the moments lower that metal by about 40 meV per Y atom), fcc Au and hcp Zn.", "Our list of phases has no other structure of this formula, so none was compared."], "caution": "Some of these results are doubtful; see the notes after them.", "structure": {"cell": {"a": 4.347, "b": 23.774, "c": 7.36}, "sites": [["Y", "4a", 0, 0.0262, 0], ["Y", "4a", 0, 0.3188, 0.1705], ["Au", "4a", 0, 0.0975, 0.6008], ["Au", "4a", 0, 0.2004, 0.9792], ["Au", "4a", 0, 0.218, 0.4207], ["Au", "4a", 0, 0.3826, 0.5249], ["Au", "4a", 0, 0.4488, 0.8448], ["Zn", "4a", 0, 0.1237, 0.2568], ["Zn", "4a", 0, 0.2838, 0.7112], ["Zn", "4a", 0, 0.4494, 0.2185]], "relaxed_in": "r²SCAN", "before_relaxation": {"source": "a calculated one from the Alexandria database", "space_group": "Cmc2_1", "cell": {"a": 4.413, "b": 24.547, "c": 7.162}, "sites": [["Y", "4a", 0, 0.0243, 0], ["Y", "4a", 0, 0.3209, 0.0876], ["Au", "4a", 0, 0.0976, 0.6341], ["Au", "4a", 0, 0.1943, 0.9054], ["Au", "4a", 0, 0.2244, 0.3454], ["Au", "4a", 0, 0.3831, 0.4935], ["Au", "4a", 0, 0.4453, 0.8305], ["Zn", "4a", 0, 0.1228, 0.2608], ["Zn", "4a", 0, 0.2833, 0.6458], ["Zn", "4a", 0, 0.4544, 0.2054]]}}, "values": {"formation_energy_eV_per_atom": -0.599, "energy_above_hull_meV_per_atom": 40, "cohesive_energy_eV_per_atom": 3.58, "band_gap_eV": 0.0, "states_at_fermi_level_per_eV_per_atom": 0.42, "unenhanced_sommerfeld_coefficient_mJ_per_K2_per_mol_of_atoms": 1.0, "density_g_per_cm3": 11.87, "volume_Å3_per_atom": 19.01, "magnetic_order": "none", "formation_energy_with_spin_orbit_eV_per_atom": -0.616, "band_gap_with_spin_orbit_eV": 0.0, "states_at_fermi_level_with_spin_orbit_per_eV_per_atom": 0.41, "dimensions_of_bonding": 3, "is_polar": true, "nearest_neighbours_Å": {"Au–Zn": 2.55, "Y–Au": 2.98, "Y–Zn": 2.99}, "neighbours": {"Y1": "5 Zn (1 at 2.99, 2 at 3.06 and 2 at 3.26 Å) and 8 Au at 3.03 to 3.39 Å", "Y2": "9 Au at 2.98 to 3.18 Å and 4 Zn (1 at 3.12, 2 at 3.28 and 1 at 3.48 Å)", "Au1": "3 Zn (2 at 2.59 and 1 at 2.61 Å), 4 Y (2 at 2.99, 1 at 3.03 and 1 at 3.39 Å) and 3 Au (2 at 3.08 and 1 at 3.16 Å)", "Au2": "4 Zn (1 at 2.74, 2 at 2.79 and 1 at 2.80 Å), 4 Au (2 at 2.94 and 2 at 2.96 Å) and 3 Y (1 at 3.15 and 2 at 3.18 Å)", "Au3": "4 Zn (1 at 2.55, 1 at 2.65 and 2 at 2.67 Å), 3 Au (2 at 2.94 and 1 at 3.16 Å) and 3 Y (2 at 2.98 and 1 at 3.02 Å)", "Au4": "4 Zn (1 at 2.72, 1 at 2.76 and 2 at 2.77 Å), 3 Au (1 at 2.83 and 2 at 2.96 Å) and 3 Y (1 at 3.02 and 2 at 3.08 Å)", "Au5": "4 Zn (1 at 2.59, 1 at 2.75 and 2 at 2.85 Å), 3 Au (1 at 2.83 and 2 at 3.08 Å) and 4 Y (2 at 3.07 and 2 at 3.39 Å)", "Zn1": "7 Au at 2.55 to 2.85 Å, 1 Y at 2.99 Å and 2 Zn at 3.11 Å", "Zn2": "7 Au at 2.65 to 2.80 Å, 2 Zn at 3.11 Å and 3 Y (2 at 3.28 and 1 at 3.48 Å)", "Zn3": "5 Au (3 at 2.59, 1 at 2.75 and 1 at 2.76 Å) and 5 Y (2 at 3.06, 1 at 3.12 and 2 at 3.26 Å)"}, "shortest_distances_of_other_pairs_Å": {"Y–Y": 3.88}, "lowest_mixture_of_other_formulas": [{"formula": "YAu2", "space_group": "I4/mmm", "share_of_atoms": 0.375, "formation_energy_eV_per_atom": -0.919, "structure_is_from": "the Materials Project"}, {"formula": "YAu6Zn6", "space_group": "P6/mmm", "share_of_atoms": 0.325, "formation_energy_eV_per_atom": -0.409, "structure_is_from": "Alexandria"}, {"formula": "YAu2Zn3", "space_group": "P6/mmm", "share_of_atoms": 0.3, "formation_energy_eV_per_atom": -0.538, "structure_is_from": "OQMD"}], "energy_above_that_mixture_meV_per_atom": 40}, "notes_on_the_results": {"notes": ["DFT reaches this structure both by itself and after a learned potential has taken the relaxation's first steps. No distortion of lower symmetry was looked for, except any that an order of spins or orbitals brings, so the crystal may be unstable against one.", "The crystal's relaxation moved far from the starting structure.", "No lower state came from starting with parallel or opposed spins."]}, "run_times": {"relaxation_and_ground_state": ["The learned potential PET-MAD, first guess at the structure, which DFT may not use (20 atoms): 20 s on 4 vCPUs (AMD EPYC).", "Our DFT code, r²SCAN single point, 2 runs (20 atoms, 36 k-points, spin-polarised): 66 to 76 s each on 4 vCPUs (Intel Xeon).", "Our DFT code, r²SCAN single point, 23 runs: from 15 s (20 atoms, 135 k-points, light settings) to 5.2 min (40 atoms, 96 k-points, spin-polarised, light settings) on 16 vCPUs (Intel Xeon), summing to 27 min.", "Our DFT code, r²SCAN relaxation, 5 runs (20 atoms): from 32 s (40 k-points, 4 steps) to 3.1 min (288 k-points, 7 steps) on 16 vCPUs (Intel Xeon), summing to 8.2 min.", "Our DFT code, r²SCAN single point with band energies (20 atoms, 120 k-points, bands at 123 k-points): 89 s on 16 vCPUs (Intel Xeon).", "Our DFT code, r²SCAN single point with density of states (20 atoms, 80 k-points, 640-point k-mesh for the density of states): 60 s on 16 vCPUs (Intel Xeon).", "Our DFT code, r²SCAN+SOC single point with density of states (20 atoms, 80 k-points, 640-point k-mesh for the density of states): 3.1 min on 16 vCPUs (Intel Xeon).", "Together these used 11 vCPU-hours."]}}